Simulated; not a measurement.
{"formula": "Y2MnF8", "space_group": "C2/m", "property": "lattice thermal conductivity", "of": {"temperature_K": 300}, "method": {"name": "the phonons' Boltzmann equation with three-phonon, four-phonon and isotope scattering but none by spins, and wave-like tunnelling between branches, on forces from r²SCAN+U", "program": "The DFT code, phono3py 4.13 and FourPhonon 1.3, with our own scripts for the force constants", "known_error": "In our test of r²SCAN near 300 K on 7 crystals with such strongly damped phonons, it was typically a factor of 1.4 from the measured value, and mostly too low. None of those was a metal or a magnet, or held hydrogen."}, "notes": ["The crystal is taken as perfectly ordered, and any mixing of its elements on one kind of site, as in a solid solution, would usually lower the conductivity, and greatly if their masses differ widely.", "The conductivity is a mean over directions, for the perfect lattice as it is at 0 K, whether or not that survives to this temperature.", "The force constants were fitted to the forces in 64 randomly displaced supercells, with Born charges found by perturbation theory with PBEsol+U, on the crystal as relaxed in that, with a U of 3.9 eV on Mn.", "The strongest bonds set the cubic forces' share, which says little of a loosely held atom.", "The carriers' medians are weighted by the heat that each mode carries, and that of the free path needn't be the product of the other two. These medians follow whichever modes still carry the heat, so more scattering can raise them.", "Branches are counted from the lowest at each wavevector.", "The phonons' mesh has 810 wavevectors, and a listed mode's share of the heat is that of all its equivalent wavevectors together. The modes nearest Γ also stand for the longer waves that the mesh misses, so their shares, and those of the lowest frequencies, depend on the mesh.", "Tunnelling between branches is in the conductivity, and is left out of the shares of the heat and of the medians.", "An element's sites are numbered in the order in which the structure lists them.", "The heat capacity and the diffusivity too are the vibrations' alone.", "Wavevectors q are in the reciprocal axes of the conventional cell.", "The remaining notes are on the crystal's structure and ground state.", "In our tests on five chlorides and bromides, the gap in r²SCAN with a U was up to 1.5 eV too narrow. We have tested no fluoride, whose gap may be several eV too narrow.", "r²SCAN+U can choose the wrong magnetic order, or give one to a crystal that really has none."], "caution": "Some of these results are doubtful; see the notes after them.", "structure": {"cell": {"a": 14.352, "b": 3.612, "c": 5.321, "beta": 109.79}, "sites": [["Y", "4i", 0.3262, 0, 0.317], ["Mn", "2a", 0, 0, 0], ["F", "4i", 0.0936, 0, 0.4305], ["F", "4i", 0.1773, 0, 0.9619], ["F", "4i", 0.2813, 0, 0.676], ["F", "4i", 0.4596, 0, 0.1814]], "relaxed_in": "r²SCAN+U (U = 1.7 eV on Mn)", "starting_structure": "a calculated one from the Alexandria database"}, "values": {"conductivity_W_per_m_K": 2.8, "conductivity_by_axis_W_per_m_K": {"a": 2.1, "b": 3.9, "c": 2.6}, "principal_conductivities_W_per_m_K": [2.0, 2.6, 3.9], "isotopically_pure_conductivity_W_per_m_K": 2.8, "conductivity_in_100_nm_grains_W_per_m_K": 2.5, "conductivity_by_axis_within_one_100_nm_grain_W_per_m_K": {"a": 1.9, "b": 3.4, "c": 2.2}, "frequency_below_which_heat_is_carried_in_100_nm_grains_cm-1": {"50%": 87, "90%": 252}, "percent_of_heat_by_the_lowest_three_branches_in_100_nm_grains": 60, "lattice_thermal_diffusivity_mm2_per_s": 0.94, "isochoric_heat_capacity_MJ_per_m3_K": 3.02, "heat_carriers": {"median_free_path_nm": 7.3, "median_speed_km_per_s": 3.1, "median_lifetime_ps": 2.2, "percent_of_heat_capacity_that_carries_half_the_heat": 1.1}, "frequency_below_which_heat_is_carried_cm-1": {"50%": 66, "90%": 230}, "percent_of_heat_by_frequency_cm-1": {"0 to 50": 32, "50 to 100": 31, "100 to 150": 16, "150 to 200": 8, "200 to 250": 4, "250 to 300": 3, "300 to 350": 2, "over 350": 3}, "percent_of_heat_by_branch": {"1": 18, "2": 24, "3": 23, "4": 7, "5": 4, "6": 3, "7 to 33": 20}, "modes_that_carry_the_most_heat": [{"branch": 3, "at": "q = (0, 1/15, 0)", "equivalent_wavevectors": 2, "frequency_cm-1": 42, "speed_km_per_s": 6.7, "lifetime_ps": 14, "percent_of_heat": 3.4}, {"branch": 3, "at": "q = (1/3, 1/15, 0)", "equivalent_wavevectors": 4, "frequency_cm-1": 60, "speed_km_per_s": 6.2, "lifetime_ps": 6.2, "percent_of_heat": 2.7}, {"branch": 2, "at": "q = (0, 1/15, 0)", "equivalent_wavevectors": 2, "frequency_cm-1": 24, "speed_km_per_s": 3.9, "lifetime_ps": 32, "percent_of_heat": 2.6}, {"branch": 2, "at": "q = (0, 0, 1/9)", "equivalent_wavevectors": 2, "frequency_cm-1": 28, "speed_km_per_s": 3.8, "lifetime_ps": 20, "percent_of_heat": 1.9}, {"branch": 3, "at": "q = (1/3, 0, −1/9)", "equivalent_wavevectors": 2, "frequency_cm-1": 50, "speed_km_per_s": 5.3, "lifetime_ps": 9.1, "percent_of_heat": 1.8}, {"branch": 3, "at": "q = (0, 1/15, 1/9)", "equivalent_wavevectors": 4, "frequency_cm-1": 63, "speed_km_per_s": 6.5, "lifetime_ps": 3.9, "percent_of_heat": 1.8}, {"branch": 2, "at": "q = (0, 1/15, 1/9)", "equivalent_wavevectors": 4, "frequency_cm-1": 32, "speed_km_per_s": 3.6, "lifetime_ps": 12, "percent_of_heat": 1.6}, {"branch": 2, "at": "q = (1/3, 0, 0)", "equivalent_wavevectors": 2, "frequency_cm-1": 30, "speed_km_per_s": 3.6, "lifetime_ps": 16, "percent_of_heat": 1.6}], "heat_capacity_weighted_anharmonic_linewidth_percent_of_frequency": 5.2, "cubic_forces_at_classical_thermal_displacements_percent_of_harmonic": 16, "four_phonon_percent_of_heat_carrying_phonons_scattering": 12, "tunnelling_percent_of_conductivity": 23}, "ground_state": {"method": "r²SCAN+U", "program": "dft", "energy_above_hull_meV_per_atom": 47, "magnetic_order": "antiferromagnetic"}, "notes_on_the_results": {"notes": ["The direction of the lowest principal value lies along the normal to b and c.", "The forces are those of the antiferromagnetic state that was calculated, at 0 K. Its spins then have less symmetry than the crystal, so the fit averages the force constants over their domains, and misses the harmonic forces by 0.7%. Heat that the spins carry is left out, and so is their scattering of phonons. That scattering would lower the lattice's part, above all where the spins are disordered. In our test at 300 K, MnF₂, MnO and MnTe, and NiO and Fe₂O₃ with a U, came out at 0.7 to 1.4 times their measured conductivities, but Cr₂O₃ at 3.4 times.", "The conductivity would be 14% higher without four-phonon scattering, and unchanged in the relaxation-time approximation.", "Our own correction for the longest sound waves, which phono3py's mesh samples poorly, gives 10% of the conductivity.", "The grains' walls are taken to scatter every phonon. The conductivity in grains includes 0.64 W/(m K) of tunnelling, which was calculated again with the walls' scattering added to the modes' widths. The values by axis within one grain include tunnelling.", "Tunnelling isn't calculated again for the mean values without four-phonon scattering and with one isotope of each element, but is held at 0.64 W/(m K).", "By the fitted force constants, the lowest optical mode at Γ is 93 cm⁻¹, moving the atoms mostly along a, with 61% of its kinetic energy on Mn and 38% on F (14% on F2 and 14% on F4); and the lowest mode of the waves that double the cell, at q = (0, 0, 1/2), is 51 cm⁻¹, with 40% of its kinetic energy on Y, 31% on Mn and 29% on F (15% on F2). A mode can be low because its atoms are heavy, so these shares needn't show which atom is held most loosely.", "At 300 K its phonons are strongly damped. Heat then also shifts their frequencies, which is left out, and can change the value by a third or more.", "A separate calculation of its harmonic spectrum, by frozen waves, found no imaginary mode at its own wavevectors."]}, "run_times": {"this_property": ["Drawing of randomly displaced supercells: 2 s on 4 vCPUs (Intel Xeon).", "r²SCAN+U single point, 68 runs (spin-polarised): from 12 s (66 atoms, 4 k-points) to 74 s (110 atoms, 2×2×2 k-mesh) on 16 vCPUs, summing to 37 min.", "PBEsol+U single point, 2 runs (22 atoms, spin-polarised): 9 s (48 k-points) and 18 s (168 k-points) on 16 vCPUs (Intel Xeon).", "PBEsol+U relaxation (22 atoms, 48 k-points, spin-polarised, 7 steps): 16 s on 16 vCPUs (Intel Xeon).", "PBEsol+U single point with band energies, 2 runs (22 atoms, 168 k-points, spin-polarised): 23 s (bands at 51 k-points) and 40 s (bands at 179 k-points) on 16 vCPUs.", "PBEsol+U DFPT permittivity and Born charges with their ground state (22 atoms, 48 k-points, further k-points of its own for the field's response, spin-polarised): 65 s on 16 vCPUs (Intel Xeon).", "phono3py and FourPhonon, phonon Boltzmann transport with three-phonon scattering and randomly sampled four-phonon processes, after a fit of force constants to given forces (11 atoms, 810 three-phonon q-points): 4.4 min on 16 vCPUs (AMD EPYC).", "Together these used 12 vCPU-hours."]}}